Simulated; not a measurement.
{"conductor": "Al3Li (L12)", "fault": "complex stacking fault on (1 1 1), with the vector 1/6[1 1 -2]", "series": ["Planar faults in Al3Li (L12)"], "method_of_the_energies": "Plane-wave PAW DFT in our DFT code, at 0 K, without vibrations or spin–orbit coupling. The periodic cell has 72 atoms, and two faults about 21 Å apart, which an inversion makes alike. r²SCAN relaxed its atoms (to 0.015 eV/Å, on a coarser mesh, and without the program's test for saddles) and its third vector. The energies are single points on a mesh of 444 k-points in the whole zone, in 2 layers along the normal, with a Gaussian smearing of 0.15 eV extrapolated to none, and with the search for lower electronic states on. Those in PBEsol and RPBE are on r²SCAN's structures, scaled evenly to each method's own bulk volume. The plane waves fade out smoothly around 450 eV in r²SCAN, 450 eV in PBEsol and 450 eV in RPBE. The fault's energy is the excess over the perfect crystal, on the same k-points in the plane, so that much of their error cancels.", "method_of_the_resistance": "Landauer transmission at zero bias between two semi-infinite perfect crystals, from plane-wave PAW DFT in our DFT code, in r²SCAN, PBEsol and LAK (the meta-GGA of Lebeda, Aschebrock and Kümmel), all on one structure. The junction's potential comes from a slab of 88 atoms, with about 15 Å or more of each crystal, k-points that span 38 Å or more, a Gaussian smearing of 0.1 eV and no search for lower electronic states. The program then solved that slab again with Fermi–Dirac occupations at 300 K, on k-points that it chose for an error of 2% in the resistance (400 inequivalent ones in r²SCAN, where the table of runs counts the first run's). Each crystal's potential comes from a bulk run of its own. The plane waves fade out smoothly around 300 eV in r²SCAN, 300 eV in PBEsol and 570 eV in LAK. The conductance per area, G, is averaged over the electrons' energies at 300 K, with the atoms at rest, and is summed over 1,321 inequivalent k-points in r²SCAN, which the program refined. With G₁ and G₂ the perfect crystals' ballistic conductances, the specific resistance is 1/G − (1/G₁ + 1/G₂)/2, a formula that takes the arriving electrons' directions to be randomised. 1 fΩ m² is 10⁻¹⁵ Ω m². The junction is one fault of the periodic cell, cut midway to the next on each side, and not relaxed again.", "structure_found_by": "The crystal above a plane was moved by the vector. r²SCAN relaxed that from a shaken start, in its smallest repeat. So it's the sharp fault, with no search for a wider or rebuilt one.", "tests": "For four faults in Cu, Ru and NiAl, a cell about 1.5 times as long, on finer meshes, changed the energy by under 1% and the resistance by under 3%. On 15 ordered grain boundaries in 11 conductors, 25 Å of each crystal in the slab changed the resistance by at most 0.5%. As a second code, SIESTA with TBtrans repeated 21 of our smaller general boundaries and faults in PBEsol, on the same structures and by the same formula. Of those, 9 had guests, and all were drawn at random. Our DFT code's whole resistance differed from SIESTA's by a median 0.9%, and by at most 19%.", "lab_check": "We found no usable measurement of the resistance of a boundary or fault in such a compound. On elemental metals' clean boundaries this method missed its lab check, as in earlier studies, since real polycrystals resisted up to several times as much. These energies haven't been compared with measurements.", "geometry": {"r²SCAN_lattice_constants_A": [4.001, 4.001, 4.001], "further_slide_as_it_relaxed_A": 0.0}, "energy_J_m2": {"r²SCAN": 0.256, "PBEsol": 0.239, "RPBE": 0.231}, "resistance": {"r²SCAN": {"specific_resistance_fOhm_m2": 0.335, "conductance_per_fOhm_m2": 0.6908, "perfect_crystal's_ballistic_conductance_per_fOhm_m2": 0.899, "percent_of_channels_reflected": 23.2, "program's_estimate_of_the_k_sum's_error_in_the_conductance_percent": 0.9}, "PBEsol": {"specific_resistance_fOhm_m2": 0.327, "conductance_per_fOhm_m2": 0.7071, "perfect_crystal's_ballistic_conductance_per_fOhm_m2": 0.92, "percent_of_channels_reflected": 23.1, "program's_estimate_of_the_k_sum's_error_in_the_conductance_percent": 1.0}, "LAK": {"specific_resistance_fOhm_m2": 0.341, "conductance_per_fOhm_m2": 0.6767, "perfect_crystal's_ballistic_conductance_per_fOhm_m2": 0.88, "percent_of_channels_reflected": 23.1, "program's_estimate_of_the_k_sum's_error_in_the_conductance_percent": 0.8}}, "its_range_across_methods_as_percent_of_their_mean": 4.2, "resistivity_that_one_such_fault_across_a_line_every_10_nm_would_add_uOhm_cm": {"r²SCAN": 3.35, "PBEsol": 3.27, "LAK": 3.41}, "copper_by_the_same_methods": {"of": "the mean of six asymmetric high-angle grain boundaries", "specific_resistance_fOhm_m2": {"r²SCAN": 0.185, "PBEsol": 0.184, "LAK": 0.19}, "this_one's_over_that": {"r²SCAN": 1.8, "PBEsol": 1.8, "LAK": 1.8}}, "the_fault": {"about": "In r²SCAN, against the perfect crystal with as many atoms. An atom is disturbed if its dozen or so nearest neighbours lie, as a root mean square, over 0.28 Å from their places on either side, where one of the wrong element counts as missing.", "repeat's_area_A2": 27.7, "excess_volume_A3_per_A2": 0.02, "disturbed_atoms_per_nm2": 28.9, "thickness_of_their_layer_A": 2.4, "change_in_pairs_within_3.42_A_per_nm2": {"Li–Li": 3.6, "Li–Al": -7.2, "Al–Al": 3.6}, "shortest_distances_A": {"Li–Li": {"here": 2.86, "in_the_bulk": 4.0}, "Li–Al": {"here": 2.8, "in_the_bulk": 2.83}, "Al–Al": {"here": 2.8, "in_the_bulk": 2.83}}, "roomiest_hole's_distance_to_its_atoms_A": {"here": 2.0, "in_the_bulk": 2.0}}, "structure": {"repeat_in_the_plane_A": [[5.6582, 0.0, 0.0], [2.8291, 4.9001, 0.0]], "lower_crystal": {"fills_the_heights_below_A": -1.155, "vectors_A": [[-2.8291, -4.9001, 0.0], [2.8291, -4.9001, 0.0], [0.0, -3.2667, 2.3099]], "atoms_A": [["Li", 5.658, 3.267, -2.31], ["Al", 4.244, 2.45, 0.0], ["Al", 5.658, 4.9, 0.0], ["Al", 7.073, 2.45, 0.0]]}, "atoms_between_A": [["Al", 4.244, 2.45, 0.0], ["Al", 2.829, 0.0, 0.0], ["Al", 1.415, 2.45, 0.0], ["Li", 0.0, 0.0, 0.0], ["Li", 2.826, 1.631, 2.302], ["Al", 5.657, 1.633, 2.308], ["Al", 4.244, 4.081, 2.308], ["Al", 7.072, 4.081, 2.308], ["Al", 2.828, 3.267, 4.61], ["Al", 4.245, 0.811, 4.61], ["Li", 5.656, 3.264, 4.612], ["Al", 1.415, 0.815, 4.622], ["Li", 0.0, -0.003, 6.916], ["Al", 2.831, -0.006, 6.925], ["Al", 1.412, 2.451, 6.925], ["Al", 4.239, 2.445, 6.935], ["Li", 2.824, 1.628, 9.216], ["Al", 5.665, 1.633, 9.235], ["Al", 4.25, 4.086, 9.236], ["Al", 7.063, 4.076, 9.259], ["Al", 8.458, 4.878, 11.549], ["Al", 7.027, 2.421, 11.573], ["Al", 5.612, 4.869, 11.572], ["Li", 4.209, 2.426, 11.592], ["Al", 2.795, 1.61, 13.873], ["Al", 4.203, 4.061, 13.883], ["Al", 5.621, 1.604, 13.883], ["Li", 7.034, 4.058, 13.892], ["Al", 5.619, 3.24, 16.186], ["Li", 1.378, 0.792, 16.197], ["Al", 4.206, 0.788, 16.199], ["Al", 2.789, 3.244, 16.198], ["Al", 8.449, 4.874, 18.5], ["Al", 5.619, 4.875, 18.5], ["Al", 7.035, 2.422, 18.501], ["Li", 4.207, 2.425, 18.507], ["Al", 2.789, 1.606, 20.809], ["Al", 4.204, 4.056, 20.809], ["Al", 5.619, 1.606, 20.809], ["Li", 7.033, 4.056, 20.809]], "upper_crystal": {"fills_the_heights_above_A": 21.963, "vectors_A": [[-2.8291, -4.9001, 0.0], [2.8291, -4.9001, 0.0], [0.0, -3.2667, 2.3099]], "atoms_A": [["Li", 4.204, 2.423, 18.499], ["Al", 2.789, 1.606, 20.809], ["Al", 4.204, 4.056, 20.809], ["Al", 5.619, 1.606, 20.809]]}}, "run_times": ["r²SCAN relaxation of the bulk, in our DFT code (4 atoms): 6 s on one H100.", "r²SCAN relaxation of the faulted cell, in our DFT code (72 atoms): 31 s on 16 vCPUs (AMD EPYC).", "r²SCAN single points of the grains' perfect crystals, in our DFT code, 2 runs (4 atoms): 19 to 123 s each on 16 vCPUs (AMD EPYC 9755, Intel Xeon).", "r²SCAN single point of the bicrystal, in our DFT code (72 atoms): 288 s on 32 vCPUs (Intel Xeon).", "PBEsol relaxation of the bulk, in our DFT code (4 atoms): 7 s on one H100.", "PBEsol single point of the bicrystal, in our DFT code (72 atoms): 221 s on 32 vCPUs (Intel Xeon).", "PBEsol single points of the grains' perfect crystals, in our DFT code (4 atoms): 104 s on 16 vCPUs (Intel Xeon 6975P-C).", "RPBE relaxation of the bulk, in our DFT code (4 atoms): 7 s on one H100.", "RPBE single point of the bicrystal, in our DFT code (72 atoms): 454 s on 32 vCPUs (AMD EPYC).", "RPBE single points of the grains' perfect crystals, in our DFT code (4 atoms): 51 s on 16 vCPUs (AMD EPYC).", "r²SCAN transmission in our DFT code (88 atoms): 81 s on one H100.", "PBEsol transmission in our DFT code (88 atoms): 60 s on one H100.", "LAK transmission in our DFT code (88 atoms): 203 s on one H100."]}